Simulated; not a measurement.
{"formula": "SrMn2AsP", "space_group": "I4mm", "property": "lattice thermal conductivity", "of": {"temperature_K": 600}, "method": {"name": "the phonons' Boltzmann equation with three-phonon, four-phonon and isotope scattering but none by spins, and wave-like tunnelling between branches, on forces from r²SCAN", "program": "The DFT code, phono3py 4.13 and FourPhonon 1.3, with our own scripts for the force constants", "known_error": "In our test of r²SCAN near 300 K on 44 crystals that are bonded in three dimensions, it lay typically 13% above single crystals' measured values and 50% above polycrystals', and one in ten was off by a factor of 2. None of those was a metal or a magnet, or held hydrogen."}, "notes": ["As and P are ordered here on sites with like surroundings, over which a real sample may mix them at random. The conductivity is the ordered model's. Scattering by disorder is left out, so the disordered alloy's may be several times lower, above all where it mixes unlike masses.", "The conductivity is a mean over directions, for the perfect lattice as it is at 0 K, whether or not that survives to this temperature.", "The force constants were fitted to the forces in 138 randomly displaced supercells, with Born charges found by perturbation theory with PBEsol+U, on the crystal as relaxed in that, with a U of 3.9 eV on Mn.", "The forces are those of the antiferromagnetic state that was calculated, at 0 K. Heat that the spins carry is left out, and so is their scattering of phonons. That scattering would lower the lattice's part, above all where the spins are disordered. In our test at 300 K, MnF₂, MnO and MnTe, and NiO and Fe₂O₃ with a U, came out at 0.7 to 1.4 times their measured conductivities, but Cr₂O₃ at 3.4 times.", "The strongest bonds set the cubic forces' share, which says little of a loosely held atom.", "The carriers' medians are weighted by the heat that each mode carries, and that of the free path needn't be the product of the other two. These medians follow whichever modes still carry the heat, so more scattering can raise them.", "The carriers' speed along a direction is only its part that way, and the figures that name no direction are of the mean.", "Branches are counted from the lowest at each wavevector.", "The phonons' mesh has 2,890 wavevectors, and a listed mode's share of the heat is that of all its equivalent wavevectors together. The modes nearest Γ also stand for the longer waves that the mesh misses, so their shares, and those of the lowest frequencies, depend on the mesh. The four-phonon rates are sampled at random, so the lifetime and share of a mode that is scattered mostly that way can be far off.", "Tunnelling between branches is in the conductivity, and is left out of the shares of the heat and of the medians.", "The heat capacity and the diffusivity too are the vibrations' alone.", "Wavevectors q are in the reciprocal axes of the conventional cell.", "The remaining notes are on the crystal's structure and ground state.", "r²SCAN can choose the wrong magnetic order, or give one to a crystal that really has none."], "caution": "The crystal's structure or ground state is in some doubt; see the notes after the results.", "values": {"conductivity_W_per_m_K": 1.7, "conductivity_by_axis_W_per_m_K": {"a": 2.1, "b": 2.1, "c": 0.91}, "isotopically_pure_conductivity_W_per_m_K": 1.7, "conductivity_in_100_nm_grains_W_per_m_K": 1.4, "conductivity_by_axis_within_one_100_nm_grain_W_per_m_K": {"a": 1.8, "b": 1.8, "c": 0.73}, "frequency_below_which_heat_is_carried_in_100_nm_grains_cm-1": {"50%": 66, "90%": 173}, "percent_of_heat_by_the_lowest_three_branches_in_100_nm_grains": 65, "lattice_thermal_diffusivity_mm2_per_s": 0.87, "isochoric_heat_capacity_MJ_per_m3_K": 1.96, "heat_carriers": {"median_free_path_nm": 7.5, "median_speed_km_per_s": 2.2, "median_lifetime_ps": 3.2, "percent_of_heat_capacity_that_carries_half_the_heat": 1.9}, "heat_carriers_along_the_best_direction": {"median_speed_km_per_s": 1.6, "median_lifetime_ps": 2.6, "percent_of_heat_capacity_that_carries_half_the_heat": 1.7}, "heat_carriers_along_the_worst_direction": {"median_speed_km_per_s": 1.9, "median_lifetime_ps": 4.9, "percent_of_heat_capacity_that_carries_half_the_heat": 0.31}, "frequency_below_which_heat_is_carried_cm-1": {"50%": 58, "90%": 161}, "percent_of_heat_by_frequency_cm-1": {"0 to 25": 17, "25 to 50": 23, "50 to 75": 27, "75 to 100": 11, "100 to 125": 6, "125 to 150": 4, "150 to 175": 5, "175 to 200": 1, "200 to 225": 3, "over 225": 4}, "percent_of_heat_by_branch": {"1": 13, "2": 32, "3": 26, "4": 5, "5": 4, "6": 4, "7 to 15": 17}, "modes_that_carry_the_most_heat": [{"branch": 3, "at": "q = (1/17, 0, 0)", "equivalent_wavevectors": 4, "frequency_cm-1": 24, "speed_km_per_s": 4.9, "lifetime_ps": 36, "percent_of_heat": 5.6}, {"branch": 2, "at": "q = (1/17, 0, 1/5)", "equivalent_wavevectors": 8, "frequency_cm-1": 19, "speed_km_per_s": 2.7, "lifetime_ps": 32, "percent_of_heat": 2.7}, {"branch": 2, "at": "q = (1/17, 1/17, 0)", "equivalent_wavevectors": 4, "frequency_cm-1": 22, "speed_km_per_s": 3.1, "lifetime_ps": 36, "percent_of_heat": 2.0}, {"branch": 3, "at": "q = (0, 0, 1/5)", "equivalent_wavevectors": 2, "frequency_cm-1": 21, "speed_km_per_s": 4.1, "lifetime_ps": 31, "percent_of_heat": 1.8}, {"branch": 3, "at": "q = (2/17, 0, 0)", "equivalent_wavevectors": 4, "frequency_cm-1": 47, "speed_km_per_s": 4.6, "lifetime_ps": 17, "percent_of_heat": 1.7}, {"branch": 3, "at": "q = (1/17, 1/17, 0)", "equivalent_wavevectors": 4, "frequency_cm-1": 32, "speed_km_per_s": 4.5, "lifetime_ps": 13, "percent_of_heat": 1.5}, {"branch": 3, "at": "q = (2/17, 1/17, 1/5)", "equivalent_wavevectors": 16, "frequency_cm-1": 52, "speed_km_per_s": 4.2, "lifetime_ps": 4.8, "percent_of_heat": 1.4}, {"branch": 3, "at": "q = (2/17, 0, 1/5)", "equivalent_wavevectors": 8, "frequency_cm-1": 49, "speed_km_per_s": 4.4, "lifetime_ps": 7.1, "percent_of_heat": 1.2}], "heat_capacity_weighted_anharmonic_linewidth_percent_of_frequency": 3.4, "cubic_forces_at_classical_thermal_displacements_percent_of_harmonic": 28, "four_phonon_percent_of_heat_carrying_phonons_scattering": 24, "tunnelling_percent_of_conductivity": 8}, "structure": {"cell": {"a": 4.025, "c": 12.824}, "sites": [["Sr", "2a", 0, 0, 0], ["Mn", "4b", 0, 0.5, 0.2427], ["As", "2a", 0, 0, 0.3618], ["P", "2a", 0, 0, 0.6361]], "relaxed_in": "r²SCAN", "starting_structure": "a calculated one from the Open Quantum Materials Database"}, "ground_state": {"method": "r²SCAN", "program": "dft", "energy_above_hull_meV_per_atom": 6, "magnetic_order": "antiferromagnetic"}, "notes_on_the_results": {"notes": ["The conductivity would be 39% higher without four-phonon scattering, and 3% lower in the relaxation-time approximation.", "Our own correction for the longest sound waves, which phono3py's mesh samples poorly, gives 7% of the conductivity.", "The grains' walls are taken to scatter every phonon. The conductivity in grains includes 0.13 W/(m K) of tunnelling, which was calculated again with the walls' scattering added to the modes' widths. The values by axis within one grain include tunnelling.", "Tunnelling isn't calculated again for the mean values without four-phonon scattering and with one isotope of each element, but is held at 0.13 W/(m K).", "By the fitted force constants, the lowest optical mode at Γ is 77 cm⁻¹, moving the atoms mostly perpendicular to c, with 71% of its kinetic energy on Sr and 17% on Mn; and the lowest mode of the waves that double the cell, at the zone-boundary point q = (0, 0, 1), is 33 cm⁻¹, moving the atoms mostly perpendicular to c, with 52% of its kinetic energy on Mn, 34% on As and 14% on P. Under 40 cm⁻¹ the fit can be off by tens of cm⁻¹, and can hide a weak instability. A mode can be low because its atoms are heavy, so these shares needn't show which atom is held most loosely.", "A separate calculation of its harmonic spectrum, by frozen waves, found no imaginary mode at its own wavevectors.", "The remaining notes are on the crystal's structure and ground state.", "Without a U, the gap in r²SCAN of a compound with moments on an open d shell can be several times too narrow."]}, "run_times": {"this_property": ["Drawing of randomly displaced supercells: 1 s on 4 vCPUs (AMD EPYC).", "r²SCAN single point, 102 runs (spin-polarised): from 6 s (30 atoms, 2×2×2 k-mesh) to 38 s (30 atoms, 36 k-points) on 16 vCPUs, summing to 27 min.", "r²SCAN single point, 40 runs (spin-polarised): from 12 s (25 atoms, 2×2×2 k-mesh) to 34 s (20 atoms, 12 k-points) on 4 vCPUs, summing to 12 min.", "PBEsol+U single point, 3 runs (5 atoms, spin-polarised): from 9 s (100 k-points) to 12 s (512 k-points) on 4 vCPUs (AMD EPYC), summing to 30 s.", "PBEsol+U relaxation (5 atoms, 200 k-points, spin-polarised, 6 steps): 25 s on 4 vCPUs (Intel Xeon).", "PBEsol+U single point with band energies, 2 runs (5 atoms, 400 k-points, spin-polarised): 25 s (bands at 221 k-points) and 27 s (bands at 52 k-points) on 4 vCPUs.", "PBEsol+U DFPT permittivity and Born charges with their ground state (5 atoms, 243 k-points, 576-point k-mesh for the density and further k-points of its own for the field's response, spin-polarised): 55 s on 16 vCPUs (AMD EPYC).", "phono3py and FourPhonon, phonon Boltzmann transport with three-phonon scattering and randomly sampled four-phonon processes, after a fit of force constants to given forces (5 atoms, 2,890 three-phonon q-points): 2.2 min on 16 vCPUs (AMD EPYC).", "Together these used 9.0 vCPU-hours."]}}